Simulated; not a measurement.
{"material": "amorphous SiO₂", "defect": "H in place of O", "method": "These results are calculated by density functional theory, in the hybrid HSE06 unless a key names another functional. The film is modelled by 6 periodic cells, with no surface, which were chosen from 12 for a low energy, a wide gap and few dangling bonds. First the learned potential PET-MAD-S 1.6 quenched them from the melt at about 80 K/ps, with springs to keep hot anions from pairing. r²SCAN then aged each by keeping whichever of over 100 local disturbances lowered it, and r²SCAN+rVV10 relaxed it to zero stress. Plain r²SCAN then relaxed its atoms once more. Each site is a random O atom of a cell. The film only relaxes about the defect, and isn't melted or annealed with it, so an impurity that was there during growth may be bonded otherwise. Our plane-wave PAW DFT code relaxed each charge at fixed volume and spin, first in r²SCAN (500 eV) from distorted starts and from the neighbouring charges' structures, and then in HSE06 (450 eV) from the best of those, at the k-point (¼, ¼, ¼), with Γ too for the band edges. Spin–orbit coupling and zero-point motion are left out. Charged cells have Kumagai and Oba's correction, and vertical levels that of Gake et al., both in our own code, with the film's dielectric constants from perturbation theory in r²SCAN, at Γ in one to three of its cells.", "known_error": "In our tests, mostly on vacancies, H and main-group guests in oxides and nitrides, a site's thermodynamic level in HSE06 moved by 0.05 eV in VASP at the same structures (root mean square), by 0.2 in a cell four times as large, and by 0.2 with 60% more starts, which moved a mean of six sites by 0.1. Most hardly moved, and a few by 1 eV or more. Those starts moved HSE06's vertical levels by 0.4 eV, and formation energies in both HSE06 and r²SCAN by 0.2, apart from two sites in Si₃N₄. Where we compared them, HSE06's gaps of such cells lay from about 1.5 eV under measured ones (SiO₂ and AlN) to about 1 over (Nb₂O₅), so whether a level near an edge is in a real film's gap isn't settled.", "check_against_measurements": "In HSE06, eleven vertical levels in amorphous oxides were 0.9 eV from measured absorption, photoemission and detrapping energies (root mean square), which misses our bar of 0.6, though an absorption also has the attraction that these leave out. The error in a change was 1.2 eV, against 2.1 for predicting none. HSE06's thermodynamic levels in two silicate glasses failed against redox potentials in melts: under 80% of pairs were in order, and changes were worse than predicting none. A melt compensates each charge and these cells don't, and the errors follow the defect's charge, by about 1 eV for each unit.", "warnings": ["Some of these results are doubtful; see the notes after them."], "definitions": "A level is the Fermi level at which two relaxed charges are equal in energy, whatever barrier lies between them. A vertical level keeps the atoms of its first charge, and has no attraction between electron and hole. Each method's edges are its own highest filled and lowest empty levels of the same cell with nothing added. They can be tail states, and they and the film's own traps can lie on the miscoordinated atoms that a fast quench leaves. U is the level at which a charge gains an electron less that at which it loses one. It is given only at sites where every carrier is on or beside the defect, so its mean needn't be the difference of the mean levels. A carrier counts as spread if under about half of it lies in a sphere of 15 atoms' volume. So small a cell can't hold a shallow, hydrogen-like state. A state with no unpaired electron is spin-restricted. Each method has its own state of each charge, which is the lowest that it found, except that one with a spread carrier has to be 0.7 eV lower to count, and one with a carrier trapped elsewhere 0.5 eV. Charges that weren't tried can be lower, as the film itself can trap further carriers. A bond is any contact within 0.45 Å of the covalent radii's sum that no third atom bridges at over 80°. Formation energies have the Fermi level at the method's own valence edge, and exchange atoms with H₂ molecules and O₂ molecules. They leave out what the glass itself gained, where undoing the defect shows a gain. An atom's spin or share is that in its Voronoi cell.", "charges_tried": ["+1", "0", "−1"], "site": "5 of 6", "place_angstrom": [4.8, 6.81, 7.69], "bonds_of_the_O_that_was_there_in_r2scan": "Si at 1.62, Si at 1.63 Å", "the_host_cells_atoms_by_number_of_bonds_in_r2scan": {"O": {"2": 72}, "Si": {"4": 36}}, "structure_before_relaxing_made_from_the_r2scan_host": {"lattice_angstrom": [[11.877, -0.06, -0.297], [-0.068, 11.385, -0.465], [-0.317, -0.476, 11.243]], "positions_angstrom": {"O1": [5.76, 6.25, 10.24], "O2": [6.48, -0.36, 7.38], "O3": [9.84, 4.15, 0.96], "O4": [5.25, 3.54, -0.12], "O5": [11.4, 9.49, 7.95], "O6": [1.22, 1.02, 10.57], "O7": [0.94, 4.47, 8.99], "O8": [3.06, 2.71, 9.34], "O9": [4.76, 6.53, 3.7], "O10": [6.75, 5.13, 1.15], "O11": [8.39, 1.08, 6.36], "O12": [3.46, 5.29, 9.33], "O13": [11.2, 0.19, 5.59], "O14": [4.84, 10.05, 8.8], "O15": [8.43, 9.53, -0.23], "O16": [0.31, 7.93, 6.27], "O17": [10.52, 5.15, 7.31], "O18": [1.69, 4.62, 3.09], "O19": [1.73, 10.85, 5.32], "O20": [11.64, 9.66, 3.37], "O21": [7.74, 4.56, 10.16], "O22": [7.79, 10.16, 4.8], "O23": [3.38, 1.71, 6.04], "O24": [1.14, 8.69, 1.66], "O25": [3.09, -0.08, 7.99], "O26": [7.16, 10.96, 9.42], "O27": [11.54, 10.78, 1.01], "O28": [11.13, 3.67, 3.34], "O29": [5.88, 9.14, 3.41], "O30": [1.48, 3.14, 5.09], "O31": [8.21, 7.13, 0.59], "O32": [2.55, 6.49, 1.58], "O33": [5.38, 1.32, 9.15], "O34": [4.0, 4.14, 4.92], "O35": [0.9, 0.68, 3.74], "O36": [10.39, 8.42, 1.27], "O37": [9.08, 2.22, 2.79], "O38": [0.43, 2.06, 1.6], "O39": [10.5, 5.2, 9.89], "O40": [5.85, 4.47, 8.34], "O41": [8.43, 3.48, 5.41], "O42": [0.14, 6.98, 8.76], "O43": [8.76, 6.06, 5.4], "O44": [2.18, 11.55, 1.0], "O45": [9.72, 10.61, 9.69], "O46": [0.37, 5.49, 5.24], "O47": [2.37, 10.06, 9.78], "O48": [11.27, 2.87, 10.47], "O49": [2.61, 6.65, 6.09], "O50": [4.87, 4.12, 2.52], "O51": [2.78, 4.05, 7.15], "O52": [8.74, 4.79, 3.16], "O53": [9.83, 7.63, 7.18], "O54": [2.08, 3.88, 0.6], "O55": [8.58, 0.67, 0.89], "O56": [3.46, 8.61, 2.96], "O57": [8.94, 10.24, 7.17], "O58": [8.21, 9.15, 2.38], "O59": [2.93, 8.65, 7.65], "O60": [7.23, 0.16, 3.11], "O61": [4.5, 8.36, 5.51], "O62": [6.49, 4.88, 4.53], "O63": [12.04, 5.45, 0.88], "O64": [10.86, 0.6, 8.24], "O65": [10.53, 2.55, 6.63], "O66": [8.22, 3.13, 7.99], "O67": [8.02, 5.79, 7.86], "O68": [1.38, 7.4, 3.87], "O69": [1.12, 1.52, 7.31], "O70": [4.06, 1.26, -0.15], "O71": [6.72, 2.42, 1.75], "Si72": [2.38, 0.64, 6.76], "Si73": [1.17, 6.89, 5.38], "Si74": [8.08, 4.83, 4.62], "Si75": [5.0, 4.93, 3.92], "Si76": [8.91, 2.57, 6.63], "Si77": [0.38, 11.02, 4.43], "Si78": [1.68, 5.13, 1.58], "Si79": [2.34, -0.01, 11.17], "Si80": [4.96, 5.73, 8.9], "Si81": [11.41, 1.22, 6.86], "Si82": [0.97, 2.71, 0.21], "Si83": [2.16, 7.78, 2.51], "Si84": [0.64, 4.23, 4.26], "Si85": [2.52, 4.12, 8.73], "Si86": [3.27, 9.99, 8.44], "Si87": [7.87, 1.35, 2.16], "Si88": [11.62, 9.34, 1.76], "Si89": [11.41, 7.98, 7.39], "Si90": [5.91, 3.77, 1.33], "Si91": [10.19, 10.55, 8.15], "Si92": [8.62, 11.03, -0.79], "Si93": [7.47, 4.44, 8.57], "Si94": [5.99, -0.18, 8.91], "Si95": [4.7, 8.15, 3.91], "Si96": [9.28, 6.15, 6.92], "Si97": [3.75, 7.59, 6.74], "Si98": [-0.37, 5.43, 8.9], "Si99": [9.73, 3.69, 2.53], "Si100": [0.83, 0.6, 2.14], "Si101": [4.27, 1.99, 10.14], "Si102": [7.25, 6.03, -0.09], "Si103": [7.87, 10.96, 6.2], "Si104": [8.8, 8.56, 1.0], "Si105": [10.65, 4.21, 11.17], "Si106": [7.23, 10.04, 3.3], "Si107": [2.95, 3.27, 5.77], "H108": [4.8, 6.81, 7.69]}}, "gap_in_hse06_ev": 7.45, "gap_in_r2scan_ev": 6.3, "levels": [{"charges": "+1/0", "above_valence_edge_in_hse06_ev": 4.78, "below_conduction_edge_in_hse06_ev": 2.67, "above_valence_edge_in_r2scan_ev": 3.85, "notes_on_hse06": ["Here the spin changes on the atoms beside the H, and hardly on the H itself."]}, {"charges": "0/−1", "above_valence_edge_in_hse06_ev": 5.55, "below_conduction_edge_in_hse06_ev": 1.9, "above_valence_edge_in_r2scan_ev": 4.75, "notes_on_hse06": ["Here the spin changes on the atoms beside the H, and hardly on the H itself."]}], "vertical_levels": [{"from_charge": "0", "to_charge": "+1", "above_valence_edge_in_hse06_ev": 1.78, "below_conduction_edge_in_hse06_ev": 5.67}, {"from_charge": "0", "to_charge": "−1", "above_valence_edge_in_hse06_ev": 7.29, "below_conduction_edge_in_hse06_ev": 0.16}, {"from_charge": "−1", "to_charge": "0", "above_valence_edge_in_hse06_ev": 3.98, "below_conduction_edge_in_hse06_ev": 3.47}], "u_by_charge_in_hse06_ev": {"0": 0.77}, "states_in_hse06": [{"charge": "+1", "unpaired_electrons": 0, "lowest_of_the_charges_tried_at_fermi_levels": "below 4.78 eV", "formation_energy_in_hse06_ev": 1.39, "formation_energy_in_r2scan_ev": 2.38, "correction_included_in_hse06_ev": 0.3, "bonds_of_the_added_H": "Si at 1.47 Å", "unpaired_electrons_tried_in_either_method": [0], "starts": {"HSE06": 1, "r²SCAN": 8}, "largest_force_ev_per_angstrom": 0.017, "relaxed_positions_of_atoms_that_moved_over_0.15_angstrom": {"O1": [5.64, 5.84, 10.94], "O4": [5.2, 3.75, -0.25], "O10": [7.11, 4.7, 1.3], "O12": [3.43, 5.14, 9.56], "O15": [8.48, 9.4, -0.15], "O16": [0.12, 7.91, 6.13], "O21": [7.92, 4.75, 10.28], "O26": [7.15, 10.83, 9.51], "O28": [11.14, 3.48, 3.29], "O31": [8.2, 7.09, 0.98], "O37": [8.83, 2.35, 2.71], "O40": [5.87, 4.33, 8.77], "O41": [8.47, 3.56, 5.54], "O43": [8.58, 6.15, 5.47], "O46": [0.22, 5.51, 5.06], "O49": [2.43, 6.69, 5.98], "O51": [2.9, 4.16, 7.16], "O52": [8.95, 4.88, 3.29], "O56": [3.5, 8.54, 2.77], "O58": [8.31, 9.27, 2.5], "O61": [4.31, 8.45, 5.34], "O62": [6.54, 4.74, 4.38], "O66": [8.26, 3.2, 8.13], "O67": [7.88, 5.82, 7.91], "O71": [6.49, 2.15, 1.51], "Si73": [1.01, 6.9, 5.23], "Si80": [4.92, 4.78, 9.99], "Si93": [7.52, 4.49, 8.73], "Si97": [3.62, 7.61, 6.56], "Si102": [7.45, 5.9, 0.28], "Si104": [8.85, 8.56, 1.17], "H108": [4.62, 6.77, 7.22]}}, {"charge": "0", "unpaired_electrons": 1, "carriers": "on or beside the defect", "lowest_of_the_charges_tried_at_fermi_levels": "above 4.78 eV and below 5.55 eV", "formation_energy_in_hse06_ev": 6.18, "formation_energy_in_r2scan_ev": 6.23, "bonds_of_the_added_H": "Si at 1.47 Å", "atoms_with_most_spin": [{"atom": "Si80", "spin": 0.62, "from_the_added_atom_angstrom": 2.6, "bonds": "O at 1.63, O at 1.64, O at 1.66 Å"}, {"atom": "H108", "spin": 0.1}], "unpaired_electrons_tried_in_either_method": [1], "starts": {"HSE06": 1, "r²SCAN": 13}, "largest_force_ev_per_angstrom": 0.042, "relaxed_positions_of_atoms_that_moved_over_0.15_angstrom": {"O1": [5.71, 6.03, 10.82], "O10": [7.03, 4.79, 1.33], "O12": [3.45, 5.36, 9.49], "O15": [8.45, 9.41, -0.14], "O16": [0.21, 7.97, 6.14], "O21": [7.86, 4.61, 10.25], "O24": [1.15, 8.74, 1.51], "O26": [7.11, 10.8, 9.5], "O28": [11.2, 3.54, 3.28], "O30": [1.5, 3.29, 5.18], "O31": [8.29, 7.01, 0.86], "O40": [5.86, 4.6, 8.59], "O46": [0.24, 5.58, 5.03], "O49": [2.47, 6.7, 5.92], "O51": [2.89, 4.18, 7.21], "O52": [8.92, 4.81, 3.26], "O56": [3.51, 8.58, 2.67], "O58": [8.33, 9.13, 2.5], "O61": [4.25, 8.57, 5.25], "O68": [1.37, 7.47, 3.71], "O71": [6.59, 2.2, 1.79], "Si73": [1.05, 6.96, 5.2], "Si80": [5.01, 5.81, 9.36], "Si83": [2.16, 7.79, 2.33], "Si90": [5.93, 3.62, 1.41], "Si95": [4.67, 8.19, 3.73], "Si97": [3.64, 7.67, 6.46], "Si102": [7.39, 5.87, 0.2], "H108": [4.71, 6.86, 7.05]}}, {"charge": "−1", "unpaired_electrons": 0, "carriers": "on or beside the defect", "lowest_of_the_charges_tried_at_fermi_levels": "above 5.55 eV", "formation_energy_in_hse06_ev": 11.73, "formation_energy_in_r2scan_ev": 10.97, "correction_included_in_hse06_ev": 0.42, "bonds_of_the_added_H": "Si at 1.45 Å", "unpaired_electrons_tried_in_either_method": [0, 2], "starts": {"HSE06": 1, "r²SCAN": 19}, "largest_force_ev_per_angstrom": 0.024, "relaxed_positions_of_atoms_that_moved_over_0.15_angstrom": {"O1": [5.68, 5.92, 10.93], "O2": [6.41, -0.46, 7.47], "O10": [7.09, 4.7, 1.36], "O11": [8.26, 1.06, 6.54], "O12": [3.48, 5.42, 9.48], "O15": [8.43, 9.38, -0.11], "O16": [0.27, 8.02, 6.12], "O19": [1.71, 10.99, 5.22], "O21": [7.86, 4.6, 10.27], "O24": [1.15, 8.74, 1.5], "O26": [7.05, 10.73, 9.5], "O28": [11.2, 3.56, 3.27], "O30": [1.46, 3.35, 5.21], "O31": [8.29, 6.97, 0.89], "O35": [0.81, 0.78, 3.64], "O38": [0.3, 2.04, 1.45], "O39": [10.61, 5.33, 9.92], "O40": [5.89, 4.8, 8.57], "O41": [8.32, 3.36, 5.38], "O43": [8.71, 5.95, 5.53], "O44": [2.07, 11.57, 0.88], "O46": [0.21, 5.65, 4.98], "O47": [2.25, 10.07, 9.66], "O49": [2.5, 6.63, 5.9], "O51": [2.9, 4.17, 7.23], "O52": [8.92, 4.79, 3.28], "O56": [3.54, 8.59, 2.62], "O58": [8.33, 9.09, 2.53], "O59": [2.88, 8.6, 7.51], "O60": [7.34, 0.08, 3.18], "O61": [4.17, 8.54, 5.24], "O66": [8.1, 3.28, 7.99], "O67": [8.16, 5.93, 8.06], "O68": [1.39, 7.5, 3.69], "O71": [6.57, 2.15, 1.85], "Si73": [1.13, 6.98, 5.2], "Si80": [5.02, 5.94, 9.42], "Si83": [2.18, 7.81, 2.32], "Si85": [2.63, 4.24, 8.79], "Si86": [3.17, 9.92, 8.31], "Si90": [5.94, 3.58, 1.44], "Si92": [8.57, 10.86, -0.75], "Si93": [7.49, 4.61, 8.69], "Si94": [5.91, -0.29, 8.99], "Si95": [4.63, 8.19, 3.76], "Si97": [3.84, 7.47, 6.57], "Si102": [7.38, 5.81, 0.24], "Si104": [8.84, 8.45, 1.15], "Si107": [2.96, 3.4, 5.83], "H108": [5.16, 7.32, 9.01]}}], "notes_on_the_results": {"warnings": ["HSE06 often shares a hole between two O in silica, as at five of our six sites of Al there, where spin resonance finds it on one."]}}